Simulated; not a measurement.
{"formula": "CaBi2O4", "space_group": "Imma", "property": "refractive index and optical absorption", "method": {"name": "r²SCAN with spin–orbit coupling, by independent particles, with the shift that would give HSE06's gap without the coupling, and without excitons, local fields or phonons", "program": "dft", "known_error": "In our tests it missed 15 measured gaps of compounds of Tl, Pb or Bi by 0.4 eV on average, mostly too low, and eight refractive indices were 4% too high."}, "notes": ["Each transition is smeared by 0.1 eV, which limits how well an onset is placed.", "The remaining notes are on the crystal's structure and ground state.", "The gap in r²SCAN is typically 20 to 30% too narrow, by our tests.", "With spin–orbit coupling a gap in r²SCAN is usually too narrow, so it needn't be nearer the real one than the gap without."], "structure": {"cell": {"a": 6.867, "b": 7.062, "c": 9.791}, "sites": [["Ca", "4a", 0, 0, 0], ["Bi", "4c", 0.25, 0.25, 0.25], ["Bi", "4e", 0, 0.25, 0.6255], ["O", "8h", 0, 0.0168, 0.241], ["O", "8i", 0.2365, 0.25, 0.0076]], "relaxed_in": "r²SCAN", "starting_structure": "a calculated one from the Alexandria database"}, "values": {"refractive_index_at_long_wavelengths": 2.48, "electronic_permittivity": 6.13, "refractive_index_at_589_nm": 2.83, "refractive_index_at_589_nm_by_polarisation": {"along a": 2.67, "along b": 2.89, "along c": 2.92}, "birefringence_at_long_wavelengths": 0.102, "birefringence_at_589_nm": 0.25, "abbe_number": null, "onset_of_direct_absorption_at_1_per_μm_eV": 2.25, "onset_above_band_gap_eV": 0.28, "onset_of_direct_absorption_at_10_per_μm_eV": 2.55, "direct_absorption_at_589_nm_per_μm": 0, "efficiency_of_an_ideal_solar_cell_0.5_μm_thick_by_direct_absorption_percent": 15.0}, "ground_state": {"method": "r²SCAN", "program": "dft", "energy_above_hull_meV_per_atom": 119, "magnetic_order": "none"}, "notes_on_the_results": {"notes": ["Every transition is moved up by 0.50 eV, which without the coupling would make the least direct gap 2.59 eV, as in HSE06. The coupling narrows r²SCAN's least direct gap by 0.38 eV, to 1.71 eV, which the shift makes 2.21 eV. It narrows r²SCAN's band gap by 0.46 eV, and the same change turns the 2.43 eV in HSE06 into 1.97 eV.", "Some polarisation reaches 1 per μm at 2.21 eV, and at 2.36 eV all of them do, a spread of 0.16 eV. By axis, it is first reached at 2.27 eV along a, 2.36 eV along b and 2.21 eV along c.", "Up to 9 eV, the mean ε₂, smoothed, has peaks of 5.9 at 3.4 eV, 4.5 at 4.0 eV and 6.6 at 6.0 eV.", "The mean index rises by 0.5458 from 656 to 486 nm, for an Abbe number of 3.4, which doesn't count, since the crystal absorbs at or near those wavelengths.", "Sunlight (AM1.5G) offers 15.3 mA/cm² above the band gap of 1.97 eV, of which a film 500 nm thick on a mirror, with no reflection at its front, absorbs 9.8 by direct transitions. With only the radiative loss of a perfect absorber with that gap, a film's efficiency would be 15.0%.", "Without the coupling, by the same functional and shift, absorption would reach 1 per μm at 2.80 eV, which is 0.37 eV above its band gap of 2.43 eV; the spread between polarisations would be 0.18 eV; the index at 589 nm would be 2.55; a film's efficiency would be 6.9%.", "The remaining notes are on the crystal's structure and ground state.", "The crystal lies 119 meV per atom above another structure of this formula, one from the Materials Project in space group C2/c."]}, "run_times": {"this_property": ["r²SCAN single point (14 atoms, 48 k-points): 10 s on 4 vCPUs (AMD EPYC).", "HSE06 single point with band energies (14 atoms, 48 k-points, bands at 5 k-points): 27 s on 16 vCPUs (AMD EPYC).", "r²SCAN+SOC single point with band energies (14 atoms, 48 k-points, with a search for the band edges over many further k-points): 22 s on 16 vCPUs (AMD EPYC).", "r²SCAN+SOC single point with independent-particle optics (14 atoms, 5×5×5 k-mesh, 15×15×15 k-mesh for the optics, 118 empty bands): 26 min on 32 vCPUs (AMD EPYC).", "r²SCAN single point with independent-particle optics (14 atoms, 5×5×5 k-mesh, 15×15×15 k-mesh for the optics, 59 empty bands): 2.7 min on 16 vCPUs (AMD EPYC).", "r²SCAN single point with independent-particle optics (14 atoms, 4×4×4 k-mesh, 59 empty bands): 2.7 min on 4 vCPUs (AMD EPYC).", "Together these used 15 vCPU-hours."]}}